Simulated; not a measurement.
{"series": "Ions by the loss of X from P(tBu)X2, in the gas", "what_changes": "the ligand X", "about": "These values are gathered from the members' own records, and the series may have further members that aren't given here. A pair of members is compared in the methods that have both. The methods disagree on it if two put it in opposite orders, each by more than any stated margin, and it's otherwise too close to tell if one is within that margin. Signs are counted likewise. A percentage is null where the mean size is within the margin. Agreement between methods doesn't show that they're right.", "quantities": [{"quantity": "the threshold at 0 K of dissociative attachment, with the electron on what is lost, in eV", "methods_and_checks": ["A threshold is the least energy that an electron has to bring for the parts at rest, with no barrier or resonance calculated, and a negative one means that the step gives out energy. Single points in PySCF, in a triple-zeta basis with diffuse functions (quadruple zeta for CCSD(T)), on ωB97X-D3(BJ) structures, with a shared spin–orbit shift and, unless the value is vertical, zero-point energy. A member may never have been made. Each ion has the lowest form that any start reached. Other isomers weren't searched for, and may lie lower. Thresholds of attachment aren't checked against measurements."], "members": [{"member": "e⁻ + PH2(tBu) → PH(tBu) + H⁻ (X = H)", "ωB97M-V": 2.72, "PBE0-D3(BJ)": 2.73, "r²SCAN-D4": 2.63, "B2GP-PLYP-D3(BJ)": 2.85, "CCSD(T)": 2.73}, {"member": "e⁻ + PMe2(tBu) → PMe(tBu) + CH3⁻ (X = Me)", "ωB97M-V": 3.11, "PBE0-D3(BJ)": 3.1, "r²SCAN-D4": 2.95, "B2GP-PLYP-D3(BJ)": 3.07, "CCSD(T)": 3.06}, {"member": "e⁻ + P(tBu)Cl2 → P(tBu)Cl + Cl⁻ (X = Cl)", "ωB97M-V": -0.03, "PBE0-D3(BJ)": -0.06, "r²SCAN-D4": -0.14, "B2GP-PLYP-D3(BJ)": -0.1, "CCSD(T)": -0.08}], "agreement": {"margin": 0.05, "all methods": {"on_each_member's_sign": {"agree": 2, "disagree": 0, "too_close_to_tell": 1}, "on_each_pair's_order": {"agree": 3, "disagree": 0}}, "PBE0-D3(BJ) against ωB97M-V": {"on_each_member's_sign": {"agree": 2, "disagree": 0, "too_close_to_tell": 1}, "on_each_pair's_order": {"agree": 3, "disagree": 0}, "mean_difference": -0.01, "mean_absolute_difference_as_percent_of_the_mean_size": 0.9, "mean_absolute_difference_in_changes_between_members_as_percent_of_their_mean_size": 1.3}, "r²SCAN-D4 against ωB97M-V": {"on_each_member's_sign": {"agree": 2, "disagree": 0, "too_close_to_tell": 1}, "on_each_pair's_order": {"agree": 3, "disagree": 0}, "mean_difference": -0.12, "mean_absolute_difference_as_percent_of_the_mean_size": 6.1, "mean_absolute_difference_in_changes_between_members_as_percent_of_their_mean_size": 2.2}, "B2GP-PLYP-D3(BJ) against ωB97M-V": {"on_each_member's_sign": {"agree": 2, "disagree": 0, "too_close_to_tell": 1}, "on_each_pair's_order": {"agree": 3, "disagree": 0}, "mean_difference": 0.00667, "mean_absolute_difference_as_percent_of_the_mean_size": 4.1, "mean_absolute_difference_in_changes_between_members_as_percent_of_their_mean_size": 6.4}, "CCSD(T) against ωB97M-V": {"on_each_member's_sign": {"agree": 2, "disagree": 0, "too_close_to_tell": 1}, "on_each_pair's_order": {"agree": 3, "disagree": 0}, "mean_difference": -0.03, "mean_absolute_difference_as_percent_of_the_mean_size": 1.9, "mean_absolute_difference_in_changes_between_members_as_percent_of_their_mean_size": 1.9}}}, {"quantity": "the threshold at 0 K of dissociative ionisation, in eV", "methods_and_checks": ["A threshold is the least energy that an electron has to bring for the parts at rest, with no barrier or resonance calculated, and a negative one means that the step gives out energy. Single points in PySCF, in a triple-zeta basis with diffuse functions (quadruple zeta for CCSD(T)), on ωB97X-D3(BJ) structures, with a shared spin–orbit shift and, unless the value is vertical, zero-point energy. A member may never have been made. Each ion has the lowest form that any start reached. Other isomers weren't searched for, and may lie lower. The check that follows covers only the members that are marked as within it. On 16 measured thresholds of dissociative ionisation (of halomethanes, three hydrides and three carbonyls), ωB97M-V is off by a mean of 0.25 eV (2.1%), which passes the limit of 3% that was set beforehand, as do its trends."], "members": [{"member": "e⁻ + PH2(tBu) → PH(tBu)⁺ (rearranged) + H + 2 e⁻ (X = H)", "note": "PH(tBu)⁺ has 1 stretched or broken C–C bond (3.06 Å) and 1 new P–C contact at a bonding distance (1.79 Å). So this value isn't comparable with an intact ion's.", "ωB97M-V": 10.16, "PBE0-D3(BJ)": 9.97, "r²SCAN-D4": 9.92, "B2GP-PLYP-D3(BJ)": 10.01, "CCSD(T)": 10.21}, {"member": "e⁻ + PMe2(tBu) → PMe(tBu)⁺ + CH3 + 2 e⁻ (X = Me)", "ωB97M-V": 10.33, "PBE0-D3(BJ)": 10.27, "r²SCAN-D4": 10.15, "B2GP-PLYP-D3(BJ)": 10.34, "CCSD(T)": 10.48}, {"member": "e⁻ + P(tBu)Cl2 → P(tBu)Cl⁺ + Cl + 2 e⁻ (X = Cl)", "ωB97M-V": 11.22, "PBE0-D3(BJ)": 11.21, "r²SCAN-D4": 11.23, "B2GP-PLYP-D3(BJ)": 11.22, "CCSD(T)": 11.3}], "agreement": {"margin": 0.05, "all methods": {"on_each_member's_sign": {"agree": 3, "disagree": 0}, "on_each_pair's_order": {"agree": 3, "disagree": 0}}, "PBE0-D3(BJ) against ωB97M-V": {"on_each_member's_sign": {"agree": 3, "disagree": 0}, "on_each_pair's_order": {"agree": 3, "disagree": 0}, "mean_difference": -0.0867, "mean_absolute_difference_as_percent_of_the_mean_size": 0.8, "mean_absolute_difference_in_changes_between_members_as_percent_of_their_mean_size": 17.0}, "r²SCAN-D4 against ωB97M-V": {"on_each_member's_sign": {"agree": 3, "disagree": 0}, "on_each_pair's_order": {"agree": 3, "disagree": 0}, "mean_difference": -0.137, "mean_absolute_difference_as_percent_of_the_mean_size": 1.4, "mean_absolute_difference_in_changes_between_members_as_percent_of_their_mean_size": 23.6}, "B2GP-PLYP-D3(BJ) against ωB97M-V": {"on_each_member's_sign": {"agree": 3, "disagree": 0}, "on_each_pair's_order": {"agree": 3, "disagree": 0}, "mean_difference": -0.0467, "mean_absolute_difference_as_percent_of_the_mean_size": 0.5, "mean_absolute_difference_in_changes_between_members_as_percent_of_their_mean_size": 15.1}, "CCSD(T) against ωB97M-V": {"on_each_member's_sign": {"agree": 3, "disagree": 0}, "on_each_pair's_order": {"agree": 3, "disagree": 0}, "mean_difference": 0.0933, "mean_absolute_difference_as_percent_of_the_mean_size": 0.9, "mean_absolute_difference_in_changes_between_members_as_percent_of_their_mean_size": 9.4}}}, {"quantity": "the threshold at 0 K of dissociative attachment, with the electron on what remains, in eV", "methods_and_checks": ["A threshold is the least energy that an electron has to bring for the parts at rest, with no barrier or resonance calculated, and a negative one means that the step gives out energy. Single points in PySCF, in a triple-zeta basis with diffuse functions (quadruple zeta for CCSD(T)), on ωB97X-D3(BJ) structures, with a shared spin–orbit shift and, unless the value is vertical, zero-point energy. A member may never have been made. Each ion has the lowest form that any start reached. Other isomers weren't searched for, and may lie lower. Thresholds of attachment aren't checked against measurements."], "members": [{"member": "e⁻ + PH2(tBu) → PH(tBu)⁻ + H (X = H)", "ωB97M-V": 2.38, "PBE0-D3(BJ)": 2.35, "r²SCAN-D4": 2.33, "B2GP-PLYP-D3(BJ)": 2.37, "CCSD(T)": 2.33}, {"member": "e⁻ + PMe2(tBu) → PMe(tBu)⁻ + CH3 (X = Me)", "ωB97M-V": 2.35, "PBE0-D3(BJ)": 2.35, "r²SCAN-D4": 2.13, "B2GP-PLYP-D3(BJ)": 2.3, "CCSD(T)": 2.26}, {"member": "e⁻ + P(tBu)Cl2 → P(tBu)Cl⁻ + Cl (X = Cl)", "ωB97M-V": 2.25, "PBE0-D3(BJ)": 2.31, "r²SCAN-D4": 2.3, "B2GP-PLYP-D3(BJ)": 2.2, "CCSD(T)": 2.12}], "agreement": {"margin": 0.05, "all methods": {"on_each_member's_sign": {"agree": 3, "disagree": 0}, "on_each_pair's_order": {"agree": 0, "disagree": 1, "too_close_to_tell": 2}}, "PBE0-D3(BJ) against ωB97M-V": {"on_each_member's_sign": {"agree": 3, "disagree": 0}, "on_each_pair's_order": {"agree": 0, "disagree": 0, "too_close_to_tell": 3}, "mean_difference": 0.01, "mean_absolute_difference_as_percent_of_the_mean_size": 1.3, "mean_absolute_difference_in_changes_between_members_as_percent_of_their_mean_size": 69.2}, "r²SCAN-D4 against ωB97M-V": {"on_each_member's_sign": {"agree": 3, "disagree": 0}, "on_each_pair's_order": {"agree": 0, "disagree": 1, "too_close_to_tell": 2}, "mean_difference": -0.0733, "mean_absolute_difference_as_percent_of_the_mean_size": 4.6, "mean_absolute_difference_in_changes_between_members_as_percent_of_their_mean_size": 207.7}, "B2GP-PLYP-D3(BJ) against ωB97M-V": {"on_each_member's_sign": {"agree": 3, "disagree": 0}, "on_each_pair's_order": {"agree": 2, "disagree": 0, "too_close_to_tell": 1}, "mean_difference": -0.0367, "mean_absolute_difference_as_percent_of_the_mean_size": 1.6, "mean_absolute_difference_in_changes_between_members_as_percent_of_their_mean_size": 30.8}, "CCSD(T) against ωB97M-V": {"on_each_member's_sign": {"agree": 3, "disagree": 0}, "on_each_pair's_order": {"agree": 2, "disagree": 0, "too_close_to_tell": 1}, "mean_difference": -0.09, "mean_absolute_difference_as_percent_of_the_mean_size": 3.9, "mean_absolute_difference_in_changes_between_members_as_percent_of_their_mean_size": 61.5}}}]}